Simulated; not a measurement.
{"formula": "Li5CrBr2Cl6", "space_group": "Cmmm", "property": "relaxed structure and formation energy", "method": {"name": "r²SCAN+U (U = 1 eV on Cr)", "program": "dft", "known_error": "On oxides and halides with a U in our tests, it missed measured formation enthalpies by 0.03 eV per atom and volumes by 1% on average. Its competing phases and elements may have used any of our builds. Put on one zero, their energies agreed within 0.13 meV per atom in nine of ten, but about one magnetic run in fifty ended in another state."}, "notes": ["A learned potential took the relaxation's first steps, and DFT finished it. No distortion of lower symmetry was looked for, except any that an order of spins or orbitals brings, so the crystal may be unstable against one.", "The hull is built from a list of measured and predicted phases of these elements, in the same method. Most of those were relaxed by a learned potential and then loosely by DFT, which in a few left the potential's cell as it was.", "The energies of the metals with a U, and of O₂, F₂ and Cl₂, each have a shift that is fitted to measured formation enthalpies.", "A label such as Li1 counts that element's sites, in the structure's order.", "The formation energy is relative to bcc Li, Cr's fitted energy, solid Br₂ and Cl₂'s fitted energy.", "Our list of phases has no other structure of this formula, so none was compared.", "In our tests on five chlorides and bromides, the gap in r²SCAN with a U was up to 1.5 eV too narrow.", "r²SCAN+U can choose the wrong magnetic order, or give one to a crystal that really has none."], "caution": "Some of these results are doubtful; see the notes after them.", "values": {"formation_energy_eV_per_atom": -1.785, "energy_above_hull_meV_per_atom": 12, "band_gap_eV": 2.56, "gap_is_direct": true, "least_direct_gap_eV": 2.56, "density_g_per_cm3": 2.72, "volume_Å3_per_atom": 20.05, "magnetic_order": "ferromagnetic", "kind_of_order_is_decided_in_this_method": false, "net_moment_μB_per_formula_unit": 3.0, "dimensions_of_bonding": 3, "is_polar": false, "nearest_neighbours_Å": {"Cr–Cl": 2.38, "Li–Cl": 2.49, "Cr–Br": 2.51}, "neighbours": {"Li1": "6 Cl (2 at 2.54 and 4 at 2.58 Å) [LiCl₆ octahedron, angles 80 to 100°]", "Li2": "4 Cl (2 at 2.49 and 2 at 2.58 Å) and 2 Br at 2.76 Å [LiCl₄Br₂ octahedron, angles 81 to 99°]", "Cr": "4 Cl at 2.38 Å and 2 Br at 2.51 Å [CrCl₄Br₂ octahedron]", "Br": "1 Cr at 2.51 Å and 4 Li at 2.76 Å", "Cl1": "5 Li (4 at 2.49 and 1 at 2.54 Å)", "Cl2": "1 Cr at 2.38 Å and 3 Li at 2.58 Å"}, "shortest_distances_of_other_pairs_Å": {"Li–Li": 3.29, "Li–Cr": 3.68}, "lowest_mixture_of_other_formulas": [{"formula": "LiCl", "space_group": "Fm-3m", "share_of_atoms": 0.476, "formation_energy_eV_per_atom": -2.059, "structure_is_from": "the Materials Project"}, {"formula": "Li5CrCl8", "space_group": "Cmmm", "share_of_atoms": 0.333, "formation_energy_eV_per_atom": -1.88, "structure_is_from": "the Materials Project"}, {"formula": "CrBr3", "space_group": "R-3", "share_of_atoms": 0.191, "formation_energy_eV_per_atom": -1.0, "structure_is_from": "the Materials Project"}], "energy_above_that_mixture_meV_per_atom": 12}, "structure": {"cell": {"a": 7.479, "b": 10.196, "c": 7.362}, "sites": [["Li", "2a", 0, 0, 0], ["Li", "8m", 0.25, 0.25, 0.2236], ["Cr", "2d", 0, 0, 0.5], ["Br", "4j", 0, 0.2462, 0.5], ["Cl", "4i", 0, 0.249, 0], ["Cl", "8o", 0.2215, 0, 0.2684]], "relaxed_in": "r²SCAN+U (U = 1 eV on Cr)", "before_relaxation": {"source": "a calculated one, made by putting other elements into a structure from the Materials Project or the Crystallography Open Database and relaxing it with the learned potential PET-OMat", "space_group": "Cmmm", "cell": {"a": 7.427, "b": 10.427, "c": 7.414}, "sites": [["Li", "2a", 0, 0, 0], ["Li", "8m", 0.25, 0.25, 0.2239], ["Cr", "2d", 0, 0, 0.5], ["Br", "4j", 0, 0.2415, 0.5], ["Cl", "4i", 0, 0.2461, 0], ["Cl", "8o", 0.2228, 0, 0.2701]]}}, "notes_on_the_results": {"notes": ["The lowest orders that were compared lie within 1 meV per magnetic atom of each other, so in this method the crystal would order only below about 10 K, if at all, unless other pairs of spins couple more strongly.", "Through its 6 Cl, Li1 shares edges with 8 Li and 2 Cr. Through its 2 Br and 4 Cl, Li2 shares edges with 6 Li and 2 Cr, and corners with 6 Li (Li–Cl/Br–Li 162 to 180°). Through its 2 Br and 4 Cl, Cr shares edges with 10 Li.", "The magnetic order is undecided, since the lowest states are too close to rank with confidence.", "Occupations of the d shells' natural orbitals, out of 1 for each spin, with U = 1 eV on Cr: Cr, majority 0.99 × 3, 0.41, 0.37 and minority 0.26, 0.25, 0.08, 0.07 × 2.", "The band gap is direct, at the zone-boundary point k = (0, 1, 0). Both edges of the gap belong to the majority spin. Here k is in the reciprocal axes of the conventional cell."]}, "run_times": {"relaxation_and_ground_state": ["The learned potential PET-OMat, first guess at the structure, which DFT may not use (14 atoms): 11 s on 4 vCPUs (AMD EPYC).", "r²SCAN+U single point, 6 runs (spin-polarised): from 10 s (14 atoms, 36 k-points, light settings) to 39 s (28 atoms, 18 k-points, light settings) on 4 vCPUs (Intel Xeon), summing to 2.3 min.", "r²SCAN+U single point, 5 runs (spin-polarised): from 5 s (28 atoms, 18 k-points, light settings) to 27 s (28 atoms, 72 k-points) on 16 vCPUs, summing to 62 s.", "r²SCAN+U relaxation (14 atoms, 36 k-points, spin-polarised, 5 steps): 14 s on 16 vCPUs (Intel Xeon).", "r²SCAN+U single point (14 atoms, 36 k-points, light settings): 23 s on 4 vCPUs (Intel Xeon).", "r²SCAN+U single point with band energies, 2 runs (14 atoms, 144 k-points, spin-polarised): 11 s (bands at 4 k-points) and 14 s (bands at 53 k-points) on 16 vCPUs (Intel Xeon).", "Together these used 38 vCPU-minutes."]}}